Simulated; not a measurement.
{"formula": "Sc4Te5S", "space_group": "C2/m", "property": "Seebeck coefficient against doping and temperature", "of": {"carriers": "electrons"}, "method": {"name": "Boltzmann equation at a constant relaxation time, on r²SCAN's bands with spin–orbit coupling and without rVV10", "program": "The DFT code and BoltzTraP2 26.3.1", "known_error": "In our tests on six undoped semimetals at 300 K, it had the wrong sign in four, and missed the measured coefficients by 9 to 177 μV/K. In later tests with the DFT code on ScAs and WSi₂, whose bands overlap by over 1 eV, it had the right signs, and missed their small coefficients by up to 7 μV/K. Our only test on a doped crystal whose bands overlap by over 0.1 eV in r²SCAN was Cu₃SbSe₄, which is really a semiconductor, and there it missed measured coefficients by up to 340 μV/K. Our checks add no k-points between the lines that a note describes, so a value can occasionally be off by several times what they show, above all where many bands cross near an edge, as in a supercell."}, "notes": ["Each mass is that of one parabolic band with as many electrons and the same conductivity or Seebeck coefficient. Those are of the electrons alone, and count the undoped crystal's own among them.", "The values without an axis are for grains of all orientations side by side. In so low a symmetry the axes are the conductivity's principal ones, which are found anew at each doping and temperature.", "While one sign of carrier conducts, the coefficient depends on how the relaxation time changes with energy, and not on its length. The second set of values has scattering in proportion to the density of states, which in doped crystals missed measurements by more, nearly always falling short, and sometimes had the wrong sign. Among undoped semimetals it had the measured sign in CoSi, NbP, NbAs, TaAs and ScAs, but on r²SCAN's bands not in Fe₂VAl.", "Doping only moves the Fermi level in the static crystal's bands, which is crude at 10²¹ per cm³. Phonon drag and polarons are left out, and whether the crystal can be so doped or so heated isn't calculated."], "caution": "Some of these results are doubtful; see the notes after them.", "structure": {"cell": {"a": 17.528, "b": 3.977, "c": 8.124, "beta": 102.8}, "sites": [["Sc", "4i", 0.1618, 0, 0.5834], ["Sc", "4i", 0.4986, 0, 0.2582], ["Te", "2a", 0, 0, 0], ["Te", "4i", 0.3338, 0, 0.6741], ["Te", "4i", 0.3352, 0, 0.1658], ["S", "2c", 0, 0, 0.5]], "relaxed_in": "r²SCAN+rVV10", "starting_structure": "a calculated one from the Alexandria database"}, "values": {"net_doping_per_cm3": [1e+18, 1e+19, 1e+20, 1e+21], "seebeck_coefficient_microvolt_per_K": {"300 K": [12, 12, 9, -18], "600 K": [4, 4, 0, -32], "900 K": [-5, -5, -9, -38]}, "seebeck_coefficient_with_scattering_by_density_of_states_microvolt_per_K": {"300 K": [-10, -10, -13, -10], "600 K": [-20, -21, -23, -20], "900 K": [-26, -26, -27, -24]}, "seebeck_coefficient_by_axis_microvolt_per_K": {"best conducting": {"300 K": [13, 13, 8, -14], "600 K": [7, 7, 2, -27], "900 K": [3, 3, -1, -33]}, "second": {"300 K": [3, 3, 1, -20], "600 K": [-14, -14, -18, -35], "900 K": [-28, -28, -31, -42]}, "third": {"300 K": [23, 23, 27, -30], "600 K": [25, 25, 26, -40], "900 K": [13, 13, 11, -44]}}, "conductivity_over_relaxation_time_1e18_per_ohm_m_s": {"300 K": [42, 42, 41, 54], "600 K": [44, 44, 44, 55], "900 K": [48, 48, 48, 57]}, "conductivity_over_relaxation_time_by_axis_1e18_per_ohm_m_s": {"best conducting": {"300 K": [59, 59, 58, 81], "600 K": [65, 65, 65, 80], "900 K": [71, 71, 71, 83]}, "second": {"300 K": [41, 41, 41, 61], "600 K": [43, 43, 43, 61], "900 K": [46, 46, 46, 61]}, "third": {"300 K": [26, 26, 25, 20], "600 K": [25, 25, 24, 23], "900 K": [26, 26, 26, 27]}}, "undoped_seebeck_coefficient_microvolt_per_K": {"300 K": 12, "600 K": 4, "900 K": -5}, "undoped_seebeck_coefficient_with_scattering_by_density_of_states_microvolt_per_K": {"300 K": -10, "600 K": -20, "900 K": -26}, "undoped_seebeck_coefficient_by_axis_microvolt_per_K": {"best conducting": {"300 K": 13, "600 K": 8, "900 K": 3}, "second": {"300 K": 3, "600 K": -14, "900 K": -28}, "third": {"300 K": 23, "600 K": 25, "900 K": 13}}, "undoped_conductivity_over_relaxation_time_1e18_per_ohm_m_s": {"300 K": 42, "600 K": 44, "900 K": 48}, "undoped_conductivity_over_relaxation_time_by_axis_1e18_per_ohm_m_s": {"best conducting": {"300 K": 60, "600 K": 65, "900 K": 71}, "second": {"300 K": 41, "600 K": 43, "900 K": 46}, "third": {"300 K": 26, "600 K": 25, "900 K": 26}}, "undoped_carriers_of_each_sign_per_cm3": {"300 K": 3.2e+20, "600 K": 3.8e+20, "900 K": 4.7e+20}, "fermi_level_above_the_conduction_band_bottom_eV": {"300 K": [0.38, 0.38, 0.39, 0.56], "600 K": [0.39, 0.39, 0.4, 0.56], "900 K": [0.39, 0.39, 0.41, 0.55]}, "conductivity_mass_in_electron_masses": {"300 K": [0.45, 0.45, 0.45, 0.54], "600 K": [0.46, 0.46, 0.47, 0.56], "900 K": [0.5, 0.5, 0.51, 0.6]}, "seebeck_mass_in_electron_masses": {"300 K": [0.75, 0.75, 0.82, 0.75], "600 K": [0.77, 0.77, 0.8, 0.81], "900 K": [0.77, 0.78, 0.79, 0.82]}, "highest_power_factor_over_relaxation_time_1e10_W_per_m_K2_s": {"300 K": 1.8, "600 K": 5.5, "900 K": 8.2}, "doping_at_that_power_factor_per_cm3": {"300 K": 1e+21, "600 K": 1e+21, "900 K": 1e+21}, "seebeck_coefficient_at_that_power_factor_microvolt_per_K": {"300 K": -18, "600 K": -32, "900 K": -38}, "overlap_of_these_bands_eV": 0.61}, "ground_state": {"method": "r²SCAN+rVV10", "program": "dft", "energy_above_hull_meV_per_atom": 108, "magnetic_order": "none"}, "notes_on_the_results": {"notes": ["The undoped crystal's own electrons and holes change the coefficient by 10 μV/K or more up to 10²⁰ per cm³ at 300 K, up to 10²¹ at 600 K and up to 10²¹ at 900 K, and the second set's often at heavier doping and lower temperature too. Those values, of which some even have their sign reversed, hang on the overlap, and on giving electrons and holes the same relaxation time. r²SCAN can close a real gap.", "The bands have an overlap of 0.61 eV, against an overlap of 0.53 eV without spin–orbit coupling. A narrow gap or an overlap can change much with the method, and these results with it.", "Within 0.3 eV of their bottom, the conduction bands have minima at the zone-boundary point k = (1, 0, 0) (one valley). Here k is in the reciprocal axes of the conventional cell. Valleys with a barrier of under 15 meV between them count as one. Where two bands cross, the interpolation can make the crossing look like a valley.", "The sums count the calculated bands' states within 1.2 eV of the band edges, with BoltzTraP2's limit on the Fermi function's argument (fd._FD_XMAX) set to 60. For the second set, our script finds the mean squared velocity at each energy in bins of 0.005 meV, on up to eight randomly shifted k-meshes.", "BoltzTraP2 interpolated the bands from 2,305 k-points that symmetry leaves distinct, and misses further points near the edges by about 3 meV. The crystal's lattice planes lie up to 8.5 Å apart, so each k-point near a band edge was put on a line of 16 across the zone, at right angles to those planes. As a check, the sums were repeated with lines of half as many, and with a Fourier series that is smoother from one line to the next, and on a coarser mesh of the interpolated bands, each time with other random shifts. That changes the given tables of Seebeck coefficients and conductivities by 2% or less, with a coefficient's size taken as at least 86 μV/K and at most 500.", "If the real crystal has a gap, even HSE06 may leave it too narrow or closed, since the structure was relaxed without one, which can move the bonds that set it.", "The undoped values hang on the overlap, and the coefficient above all on the assumption that electrons and holes have the same relaxation time. At 300 and 600 K the two sets disagree even in its sign, so the bands alone don't settle it.", "The highest power factor is sought among the dopings of 10¹⁷ to 10²¹ per cm³ that give the coefficient the carriers' own sign, and leave the Fermi level within 0.5 eV of the overlap. At 300, 600 and 900 K it is still rising at one of those limits. At 300, 600 and 900 K its coefficient is under 100 μV/K in size, so the carriers' own conduction of heat would leave a poor thermoelectric."]}, "run_times": {"this_property": ["r²SCAN single point (10 atoms, 36 k-points): 10 s on 4 vCPUs (Intel Xeon Platinum 8175M).", "r²SCAN single point (10 atoms, 405 k-points): 7 s on 16 vCPUs (AMD EPYC).", "r²SCAN single point with band energies (10 atoms, 160 k-points, bands at 239 k-points): 30 s on 16 vCPUs (Intel Xeon).", "r²SCAN single point with band energies, 2 runs (10 atoms, 160 k-points): 26 s (bands at 11 k-points) and 31 s (bands at 21 k-points) on 4 vCPUs (Intel Xeon).", "r²SCAN+SOC single point with band energies, 5 runs (10 atoms, 192 k-points): from 24 s (bands at 50 k-points) to 91 s (bands at 227 k-points) on 16 vCPUs, summing to 4.0 min.", "r²SCAN+SOC single point with band energies, 7 runs (10 atoms, 192 k-points): from 2.0 min (bands at 216 k-points) to 3.2 min (bands at 217 k-points) on 16 vCPUs (Intel Xeon), summing to 18 min.", "BoltzTraP2, band interpolation and Boltzmann transport, 3 runs (10 atoms, 13 bands): from 82 s (1,925 irreducible k-points) to 2.1 min (2,305 irreducible k-points) on 16 vCPUs, summing to 5.6 min.", "BoltzTraP2, band interpolation and Boltzmann transport (10 atoms, 13 bands, 2,305 irreducible k-points): 84 s on 4 vCPUs (AMD EPYC).", "BoltzTraP2, band interpolation and search for valleys (10 atoms, 13 bands, 796 irreducible k-points): 37 s on 4 vCPUs (AMD EPYC).", "Together these used 7.7 vCPU-hours."]}}